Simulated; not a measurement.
{"formula": "CaAgIn4", "space_group": "Cmcm", "property": "electric field gradients and quadrupole couplings", "method": {"name": "r²SCAN", "program": "dft", "known_error": "In our tests on 74 crystals, 83 quadrupole couplings of various elements lay typically 10% from the measured ones, and within 25% four times in five, though small ones can be far off."}, "notes": ["The gradients are for atoms at rest. Vzz is the tensor's principal value of largest size. A coupling is the size of eQVzz/h, for the isotope's tabulated quadrupole moment Q (Stone, IAEA, INDC(NDS)-0833, 2021). A site's number counts its element's sites in the structure's order.", "Spin–orbit coupling is left out, which can move the gradients at and beside In. In our tests it moved some heavy elements' by next to nothing, and Bi's in Bi₂Se₃ by over half."], "caution": "Some of these results are doubtful; see the notes after them.", "structure": {"cell": {"a": 4.58, "b": 17, "c": 7.633}, "sites": [["Ca", "4c", 0, 0.3732, 0.25], ["Ag", "4c", 0, 0.7271, 0.25], ["In", "4a", 0, 0, 0], ["In", "4c", 0, 0.5615, 0.25], ["In", "8f", 0, 0.1776, 0.0499]], "relaxed_in": "r²SCAN", "starting_structure": "a calculated one from the Alexandria database"}, "values": {"sites": {"Ca": {"Vzz_1e21_V_per_m2": 1.23, "asymmetry": 0.33, "isotope": "43Ca", "quadrupole_coupling_size_MHz": 1.22, "highest_NQR_line_MHz": 0.258}, "Ag": {"Vzz_1e21_V_per_m2": 0.86, "asymmetry": 0.39}, "In1": {"Vzz_1e21_V_per_m2": -7.22, "asymmetry": 0.97, "Vzz_axis": "along b (towards a neighbouring In)", "isotope": "115In", "quadrupole_coupling_size_MHz": 135, "highest_NQR_line_MHz": 20.7}, "In2": {"Vzz_1e21_V_per_m2": -8.26, "asymmetry": 0.22, "Vzz_axis": "along b (towards a neighbouring Ag)", "isotope": "115In", "quadrupole_coupling_size_MHz": 154, "highest_NQR_line_MHz": 25.6}, "In3": {"Vzz_1e21_V_per_m2": -6.82, "asymmetry": 0.41, "Vzz_axis": "towards a neighbouring In", "isotope": "115In", "quadrupole_coupling_size_MHz": 127, "highest_NQR_line_MHz": 20.9}}}, "ground_state": {"method": "r²SCAN", "program": "dft", "energy_above_hull_meV_per_atom": 16, "magnetic_order": "none"}, "notes_on_the_results": {"notes": ["By Löwdin's projections, In1's p orbital along the axis of Vzz holds 0.73 electrons, and the two across it 0.64 each on average; In2's p orbital along the axis of Vzz holds 0.78 electrons, and the two across it 0.61 each on average; In3's p orbital along the axis of Vzz holds 0.83 electrons, and the two across it 0.72 each on average. These counts move charge from anions to cations, so they compare only between sites with like neighbours, and to about 0.03 electron. In our tests an imbalance of under 0.2 electron followed the gradient poorly.", "At Ca and Ag, a coarser mesh of k-points may change the gradient by up to a quarter, or by 0.04 × 10²¹ V/m² where it is small.", "Where the asymmetry is near 1, Vzz's sign and axis say little."]}, "run_times": {"this_property": ["r²SCAN single point with electric field gradients, 2 runs (12 atoms): 11 s (360 k-points) and 16 s (756 k-points) on 16 vCPUs (AMD EPYC).", "r²SCAN single point (12 atoms, 360 k-points): 16 s on 16 vCPUs (AMD EPYC).", "Together these used 11 vCPU-minutes."]}}